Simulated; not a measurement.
{"series": "Capture at the levels of Cu_Si in orthorhombic Si₂N₂O", "what_changes": "the charge", "about": "These values are gathered from the members' own records, and the series may have further members that aren't given here. A pair of members is compared in the methods that have both. The methods disagree on it if two put it in opposite orders, each by more than any stated margin, and it's otherwise too close to tell if one is within that margin. Signs are counted likewise. A percentage is null where the mean size is within the margin. Agreement between methods doesn't show that they're right.", "quantities": [{"quantity": "the level above the valence band, in eV", "methods_and_checks": ["DFT, in supercells of 120 to 224 sites, with the screened hybrid HSE06, r²SCAN with 1/ε∞ of exact exchange (DD-r²SCAN), the middle-range hybrid HISS and plain r²SCAN. Each has its own band edges and its own curves, along the line between the two charges' minima. A small v is a vacancy. HSE06's levels passed their lab check, missing 55 measured ones, mostly in Si, Ge and GaN, by 0.13 eV on average (10% of the gap), while HISS's and r²SCAN's failed it. HSE06's differences within a host missed by 0.14 eV, nearly their own mean size, its only three in oxides were about 0.4 eV too shallow, and no gate oxide or silicon nitride was checked."], "members": [{"member": "(+1/0)", "note": "It's outside the gap in r²SCAN.", "HSE06": 0.53, "DD-r²SCAN": 1.44, "HISS": 1.04, "r²SCAN": -0.12}, {"member": "(0/-1)", "note": "Its own record has further notes.", "HSE06": 1.14, "DD-r²SCAN": 2.06, "HISS": 1.7, "r²SCAN": 0.95}, {"member": "(-1/-2)", "HSE06": 2.59, "DD-r²SCAN": 3.26, "HISS": 2.82, "r²SCAN": 2.41}, {"member": "(-2/-3)", "HSE06": 5.6, "DD-r²SCAN": 6.89, "HISS": 6.21, "r²SCAN": 4.82}], "agreement": {"margin": 0.03, "all methods": {"on_each_member's_sign": {"agree": 3}, "on_each_pair's_order": {"agree": 6, "disagree": 0}}, "DD-r²SCAN against HSE06": {"on_each_member's_sign": {"agree": 4, "disagree": 0}, "on_each_pair's_order": {"agree": 6, "disagree": 0}, "mean_difference": 0.948, "mean_absolute_difference_as_percent_of_the_mean_size": 38.4, "mean_absolute_difference_in_changes_between_members_as_percent_of_their_mean_size": 11.2}, "HISS against HSE06": {"on_each_member's_sign": {"agree": 4, "disagree": 0}, "on_each_pair's_order": {"agree": 6, "disagree": 0}, "mean_difference": 0.478, "mean_absolute_difference_as_percent_of_the_mean_size": 19.4, "mean_absolute_difference_in_changes_between_members_as_percent_of_their_mean_size": 7.1}, "r²SCAN against HSE06": {"on_each_member's_sign": {"agree": 3}, "on_each_pair's_order": {"agree": 6, "disagree": 0}, "mean_difference": -0.45, "mean_absolute_difference_as_percent_of_the_mean_size": 18.3, "mean_absolute_difference_in_changes_between_members_as_percent_of_their_mean_size": 13.6}}}, {"quantity": "the mean of the two charges' relaxation energies, in eV", "methods_and_checks": ["DFT, in supercells of 120 to 224 sites, with the screened hybrid HSE06, r²SCAN with 1/ε∞ of exact exchange (DD-r²SCAN), the middle-range hybrid HISS and plain r²SCAN. Each has its own band edges and its own curves, along the line between the two charges' minima. A small v is a vacancy. These missed their lab check: 20 in HSE06, mostly in GaN, were too large by 0.17 eV on average (53% of their mean), as an offset and not a factor, though changes within a host were good to 28%."], "members": [{"member": "(+1/0)", "note": "r²SCAN's rests on an extended curve.", "HSE06": 0.73, "DD-r²SCAN": 0.97, "HISS": 0.97, "r²SCAN": 0.47}, {"member": "(0/-1)", "note": "Its own record has further notes.", "HSE06": 0.71, "DD-r²SCAN": 1.03, "r²SCAN": 0.57}, {"member": "(-1/-2)", "HSE06": 0.7, "DD-r²SCAN": 0.77, "HISS": 0.75, "r²SCAN": 0.64}, {"member": "(-2/-3)", "HSE06": 0.81, "DD-r²SCAN": 0.8, "HISS": 0.82, "r²SCAN": 0.81}]}, {"quantity": "the classical barrier to capturing a hole, in eV, where the level is in the gap and the curves give one under 2.5", "methods_and_checks": ["DFT, in supercells of 120 to 224 sites, with the screened hybrid HSE06, r²SCAN with 1/ε∞ of exact exchange (DD-r²SCAN), the middle-range hybrid HISS and plain r²SCAN. Each has its own band edges and its own curves, along the line between the two charges' minima. A small v is a vacancy. These missed their lab check: half of 16 in HSE06 were 0.12 to 2.3 eV where the measured activation energy is under 0.09, so a high one doesn't show that the real capture is slow."], "members": [{"member": "(+1/0)", "note": "DD-r²SCAN's and HISS's rest on an extended curve.", "HSE06": 0.01, "DD-r²SCAN": 0.08, "HISS": 0.0}, {"member": "(0/-1)", "note": "Its own record has further notes. DD-r²SCAN's, HISS's and r²SCAN's rest on an extended curve. In HSE06 the carrier moves to other atoms on the way to the valence band, and the curves follow it.", "r²SCAN": 0.08}, {"member": "(-1/-2)", "note": "HSE06's and r²SCAN's rest on an extended curve."}, {"member": "(-2/-3)", "note": "HSE06's is over 2.5."}]}]}